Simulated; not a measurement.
{"formula": "Ca5SeS4", "space_group": "C2/m", "property": "point defect", "of": {"defect": "Se on S's site", "site": ["S", "4i", 0.4006, 0, 0.0993]}, "method": {"name": "r²SCAN supercell at one k-point, searched from several starting structures in PBEsol, corrected for its size, and set against HSE06's band edges", "program": "VASP 6.6.1, with our DFT code for the band edges and the permittivity, and pydefect 0.10.1 for the correction"}, "notes": ["An electron that might trap itself beside it wasn't sought. Only the nearest neighbours are listed, so longer bonds may be left out. HSE06 often makes so wide a gap too narrow, by a few tenths of an eV or, in the widest, by over 2 eV, so levels may lie further from one edge or both than is given, and one just inside the true gap may be missed. The edges' error also passes into the formation energies of charged states, and of those with a shallow or localised carrier.", "The remaining notes are on the crystal's structure and ground state.", "The gap in r²SCAN is typically 20 to 30% too narrow, by our tests."], "caution": "Some of these results are doubtful; see the notes after them.", "values": {"host_band_gap_eV": 3.23, "stable_charges": [0], "transition_levels": [], "formation_energy_with_fermi_level_at_valence_band_top_eV": {"0": 0.06}, "formation_energy_with_fermi_level_in_mid_gap_eV": 0.06, "growth_for_these_energies": {"favours_the_defect": "most", "chemical_potentials_from_elements_at_0_K_eV": {"Se": -4.65, "S": -4.92}, "in_equilibrium_with": ["the phases into which the crystal would decompose, in its place", "solid CaS from the Materials Project", "solid CaSe from the Materials Project"]}}, "structure": {"cell": {"a": 13.471, "b": 4.06, "c": 9.952, "beta": 119.5}, "sites": [["Ca", "2a", 0, 0, 0], ["Ca", "4i", 0.2022, 0, 0.805], ["Ca", "4i", 0.3968, 0, 0.6038], ["Se", "2c", 0, 0, 0.5], ["S", "4i", 0.2004, 0, 0.298], ["S", "4i", 0.4006, 0, 0.0993]], "relaxed_in": "r²SCAN", "starting_structure": "a calculated one from the Alexandria database"}, "ground_state": {"method": "r²SCAN", "program": "our DFT code", "energy_above_hull_meV_per_atom": 6, "magnetic_order": "none"}, "notes_on_the_results": {"notes": ["Charges from +2 to −2 were calculated, in a supercell of 50 atoms whose images lie 10.0 Å apart. There, at one mean-value k-point, away from Γ, VASP relaxed 18 defect structures with PBEsol, and then, with r²SCAN, the best at each charge that the defect held. A relaxation stops, often at its first step in the second functional, once it is predicted to gain under 4 meV more in the first or 8 meV in the second, and that gain is counted. One that runs out of steps may have up to 50 meV left. The size correction (after Kumagai and Oba) uses a static permittivity of 10.9 to 11.0 by axis. Of two sites it is on the one that is lowest at a charge of 0, by 0.00 eV in PBEsol. Its other charges were started only there, and on another site its levels may differ.", "Aligned by the mean electrostatic potential, HSE06's valence-band top lies 0.36 eV below r²SCAN's, and its conduction-band bottom 0.21 eV above r²SCAN's, whose gap is 2.66 eV with the supercell's settings. Unless it is said below, a deep level stays put while those edges move, so its depth changes by that edge's shift.", "The defect is neutral at every Fermi level, with no level in the gap.", "At a charge of 0, it has 6 Ca at 2.89 to 2.92 Å, where S had 6 Ca at 2.83 to 2.87 Å.", "These energies put the crystal 6 meV per atom above its competing phases of other formulas, which is within the functional's error, so it is taken as level with them, which narrows the chemical potentials' range or fixes them.", "With the Fermi level at the valence-band top, the formation energy is 1.31 eV at a charge of +2. By these runs that charge is never stable, and in a larger cell the defect may not keep it."], "on_the_method": {"known_error": "This sort of defect wasn't checked systematically, but donors' levels deeper than 0.1 eV were 0.4 eV from measured ones on average, and anion vacancies' 0.6 eV; formation energies were 0.5 eV off for Schottky and Frenkel pairs, nearly all in halides, and a like calculation of neutral oxygen vacancies was 0.8 eV off."}}, "run_times": {"this_property": ["Our DFT code, r²SCAN single point (10 atoms, 48 k-points): 5 s on 4 vCPUs (AMD EPYC).", "Our DFT code, HSE06 single point with band energies (10 atoms, 54 k-points, bands at 2 k-points): 95 s on 16 vCPUs (AMD EPYC).", "Our DFT code, r²SCAN single point with band energies (10 atoms, 108 k-points, bands at 4 k-points): 15 s on 4 vCPUs (AMD EPYC).", "Our DFT code, r²SCAN DFPT Γ-point phonons, permittivity and Born charges with their ground state (10 atoms, 48 k-points, further k-points of its own for the field's response): 38 s on 16 vCPUs (AMD EPYC).", "pydefect, finite-size charge corrections, 21 runs: 2 to 3 s each on 4 vCPUs (Intel Xeon), summing to 43 s.", "Its runs, timed or not, include those on the perfect crystal, and any on an element, but not those behind its hull of competing phases."]}}